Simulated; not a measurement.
{"formula": "ScTiPd4", "space_group": "Cmcm", "property": "plasma frequency and Fermi velocity", "method": {"name": "r²SCAN", "program": "The DFT code and BoltzTraP2 26.3.1", "known_error": "In our tests on 28 metals, its plasma frequencies missed the measured ones by 13% in the median and were mostly too high, most of all in the magnets Fe and FeSn, at 1.7 and 2.6 times the measured."}, "notes": ["BoltzTraP2 interpolated the bands from 1254 irreducible k-points. The sums over the Fermi surface are at 300 K, without spin–orbit coupling. The plasma frequency is Drude's, unscreened. All electrons are taken to have one mean free path λ, which isn't calculated. Correlations that make electrons heavier are left out."], "values": {"plasma_frequency_eV": 3.26, "rms_fermi_velocity_1e5_m_per_s": 3.49, "resistivity_times_mean_free_path_1e-16_ohm_m2": 17.4, "lowest_plasma_frequency_eV": 2.23, "highest_plasma_frequency_eV": 4.3, "resistivity_times_mean_free_path_along_best_axis_1e-16_ohm_m2": 10.4, "resistivity_times_mean_free_path_along_worst_axis_1e-16_ohm_m2": 38.8}, "structure": {"cell": {"a": 4.084, "b": 12.259, "c": 7.551}, "sites": [["Sc", "4c", 0, 0.1836, 0.25], ["Ti", "4c", 0, 0.4796, 0.25], ["Pd", "4a", 0, 0, 0], ["Pd", "4c", 0, 0.8395, 0.25], ["Pd", "8f", 0, 0.3426, 0.5154]], "relaxed_in": "r²SCAN", "starting_structure": "a calculated one from the Alexandria database"}, "ground_state": {"method": "r²SCAN", "program": "dft", "energy_above_hull_meV_per_atom": 45, "magnetic_order": "none"}, "notes_on_the_results": {"notes": ["The plasma frequency is 4.30 eV along c, 2.90 along a and 2.23 along b, with a root mean square of 3.26. On their own k-mesh, these sums have 0.53 states per eV and atom at the Fermi level.", "The resistivity times λ is 10.4 × 10⁻¹⁶ Ω m² along c, 19.9 along a and 38.8 along b, with a harmonic mean of 17.4."]}, "run_times": {"this_property": ["r²SCAN single point with band energies, 8 runs (12 atoms, 240 k-points): from 14 s (bands at 627 k-points) to 38 s (bands at 320 k-points) on 16 vCPUs, summing to 3.4 min.", "BoltzTraP2, band interpolation and Boltzmann transport, 4 runs (12 atoms): from 4 s (7 bands, 81 irreducible k-points) to 13 s (8 bands, 1,254 irreducible k-points) on 4 vCPUs, summing to 33 s.", "Together these used 57 vCPU-minutes."]}}